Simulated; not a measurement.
{"material": "amorphous As₂₃In₇S₇₀", "nominal_atomic_percent": {"As": 23.0, "In": 7.0, "S": 70.0}, "how_its_cells_were_made": "A learned potential (a NEP) cooled 6 melts of about 100 atoms (starting temperature 1200 K) at 0.7 K/ps, under 0.3 GPa, and another, PET-MAD, annealed them. VASP, in r²SCAN+rVV10 without spin, then relaxed each glass's atoms and volume at 0 K. The melts were cooled under a load, which was chosen to bring six trial glasses near their measured densities. So fast a quench leaves more disorder than a real glass has, and the composition may really crystallise or unmix.", "cells": 5, "density": {"method": "The volume that VASP's r²SCAN+rVV10 gave after the learned potential's quench.", "known_error": "It was about 4% under the measured density in 32 chalcogenide glasses and films.", "g_per_cm3": 2.99}, "thermal_conductivity": {"method": "Calculated by the harmonic theory of Allen and Feldman, in r²SCAN+rVV10 without spin, by our plane-wave PAW DFT code. That relaxed each cell's atoms again at its volume, to 0.003 eV/Å, and found its force constants by perturbation theory, at 300 eV and Γ. They were interpolated to 4×4×4 wavevectors, with the long-ranged forces of the Born charges. Those forces are left out in cells 1, 3 and 5, where the filled and empty levels at that k-point, which may be a defect's, lie within 0.5 eV, and the levels there are smeared by 0.05 eV. A mode's diffusivity sums its couplings to the others by the heat flux, and we gave that sum's delta function a Gaussian's standard deviation of 0.54 to 0.58 meV, which is four spacings of the lower half of the modes. The modes have Bose–Einstein statistics, and the structure is frozen at every temperature. Anharmonicity, the long free paths of sound waves, any electrons' heat and a film's interfaces are left out.", "known_error": "It usually reads low, and it failed its check on changes. For about 35 chalcogenide glasses and films at room temperature, it gave a median of about 0.75 of the measured value, and 0.6 to 1.15 for eight in ten. Most bulk selenides read about 0.7, as did Ge₂Sb₂Te₅, the best-measured film, while one laboratory's films and two Te-rich glasses mostly read high. It followed the changes among bulk Ge–Ga–Se glasses, but among like tellurides it did worse than assuming none. Other temperatures are unchecked, and many such glasses soften or crystallise below 600 K.", "numerical_tests": "In tests on about ten chalcogenide cells, another k-point moved the value at 300 K by up to 4%, and the recommended 500 eV by about 1% at most. Leaving out the Born charges' forces lowered it by 2 to 6%. VASP's force constants, with our own sum, gave 7% more in one cell. Twice the atoms moved GeSe₂'s by −1 ± 3%.", "cautions": ["Some of these results are doubtful; see the notes after them."], "at_300_k_w_per_m_k": 0.177, "its_standard_error_over_the_cells": 0.004, "by_cell_at_300_k_w_per_m_k": {"1": 0.181, "2": 0.164, "3": 0.187, "4": 0.178, "5": 0.177}, "thermal_diffusivity_at_300_k_mm2_per_s": 0.126, "by_temperature_w_per_m_k": {"100 K": 0.151, "150 K": 0.165, "200 K": 0.172, "250 K": 0.175, "300 K": 0.177, "400 K": 0.18, "500 K": 0.181, "600 K": 0.182}, "notes_on_the_results": {"cautions": ["In cells 2, 3 and 4, some interpolated modes away from Γ are imaginary, and are left out."]}}, "minimum_thermal_conductivity": {"method": "Cahill and Pohl's formula, for comparison, with the speeds of sound from Voigt's averages of VASP's r²SCAN+rVV10 elastic constants. For those a learned potential proposed how the ions follow a strain.", "known_error": "It reads high. For about 35 chalcogenides, the value at 300 K was a median 1.3 times the measured one, and 1.1 to 2.1 for eight in ten. Such cells' Young's moduli average about 14% under the measured ones, so the speeds are probably a little low.", "longitudinal_and_transverse_speeds_km_per_s": [2.57, 1.4], "at_300_k_w_per_m_k": 0.33, "at_high_temperature_w_per_m_k": 0.34}, "thermodynamics": {"method": "Our harmonic sums over the same r²SCAN+rVV10 modes of our DFT code, at constant volume.", "known_error": "They weren't checked against measurements. They leave out anharmonicity, expansion, the glass transition and the configurational entropy.", "heat_capacity_j_per_g_k": {"100 K": 0.291, "150 K": 0.372, "200 K": 0.421, "250 K": 0.451, "300 K": 0.47, "400 K": 0.491, "500 K": 0.502, "600 K": 0.508}, "vibrational_entropy_at_300_k_j_per_k_and_mole_of_atoms": 34.0, "zero_point_energy_mev_per_atom": 38.1}, "vibrations": {"method": "Our sums over the same harmonic r²SCAN+rVV10 modes and Allen–Feldman diffusivities of our DFT code, with the cells pooled. A participation ratio is 1 where all atoms share a mode's energy equally.", "known_error": "They weren't checked against measurements. In four cells of various glasses, VASP's wavenumbers agreed within about 5 cm⁻¹ (root mean square). So small a cell describes the lowest band poorly, and overstates a localised mode's participation ratio.", "columns": ["per cent of the modes", "their mean diffusivity in mm²/s", "per cent of the conductivity at 300 K", "their mean participation ratio at Γ", "per cent of the infrared intensity at Γ, by the Born charges of cells 2 and 4"], "by_wavenumber_per_cm": {"0 to 50": [11.5, 0.375, 37.8, 0.43, 0.8], "50 to 100": [18.2, 0.201, 32.0, 0.41, 3.4], "100 to 150": [15.0, 0.116, 14.9, 0.36, 5.9], "150 to 200": [10.7, 0.058, 5.2, 0.22, 6.3], "200 to 250": [6.7, 0.03, 1.6, 0.11, 14.0], "250 to 300": [7.9, 0.045, 2.7, 0.12, 20.1], "300 to 350": [11.8, 0.048, 4.1, 0.16, 29.5], "350 to 400": [10.2, 0.022, 1.5, 0.1, 14.1], "400 to 450": [2.6, 0.006, 0.1, 0.04, 3.3], "450 to 500": [4.1, 0.002, 0.0, 0.03, 1.4], "500 to 550": [1.1, 0.001, 0.0, 0.03, 0.5], "550 to 600": [0.1, 0.0, 0.0, 0.02, 0.0], "600 to 650": [0.1, 0.0, 0.0, 0.02, 0.5]}}, "notes_on_the_results": {"remarks": ["One melt gave no relaxation. The relaxation stalled."]}, "run_times": ["r²SCAN+rVV10 relaxation, perturbation theory and Allen–Feldman sums in our DFT code, 3 runs (100 atoms): 560 to 578 s each on 16 vCPUs (AMD EPYC).", "r²SCAN+rVV10 relaxation, perturbation theory with a field and Allen–Feldman sums in our DFT code, 2 runs (100 atoms): 573 to 647 s each on 16 vCPUs (AMD EPYC)."]}